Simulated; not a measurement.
{"material": "amorphous La₀.₅Sc₀.₅O₀.₉₁N₀.₃₉ on GaN", "family": "amorphous insulators on GaN and silicon carbide", "design": {"channel": "GaN", "host": "La", "guest": "Sc", "share": 0.5, "nitrogen": 0.3}, "what": "one cell of amorphous La₀.₅Sc₀.₅O₀.₉₁N₀.₃₉", "formula": "La21Sc21N16O39", "method": "Quenched from the melt with the learned potential PET-MAD, which also gave the vibrations, and relaxed with its cell in r²SCAN (our DFT code). The gap with vibrations is from one snapshot, so its difference from the gap at rest is noisy. A gap is at Γ. It passes over one filled level for every 20 anions, and up to as many empty ones that are spread over fewer than ten atoms. The optical permittivity is from r²SCAN in VASP.", "check_against_measurements": {"summary": "Barriers for holes were compared with 18 photoemission values from three groups, mostly of simple oxides on GaN. A change of insulator within one group's values was 0.63 eV off, against 1.03 eV for predicting no change, but among the metal oxides alone it was hardly better than predicting no change. Barriers for electrons failed the same check (1.6 eV off, no better than no change), and oxynitrides, the interface's own dipole and the other properties are unchecked.", "properties": {"barrier for holes": {"bar": "missed, with an error in a change of 0.63 eV, where 0.5 was allowed and predicting no change gives 1.03", "least_change_taken_as_resolved": "0.65 eV"}}, "failed": {"barrier for electrons": "an error in a change of 1.63 eV, against a bar of 0.50 and 1.60 for predicting no change"}}, "known_limit": "Against 12 measured cases on GaN and SiC, ten of this method's conduction edges were within about 0.8 eV, as often high as low. MgO's was about 3 eV too low, and that of an oxide of Al and Ti 1.5 eV too high. So a change in the barrier for electrons between insulators was no better than predicting none.", "caveats": ["By our own rule, a cell is partly crystallised if its cations' strongest Bragg peak is over half a perfect crystal's. Glassy ones have 0.15 to 0.4 of it, and some lie between.", "The hybrid's gaps of these glasses can miss those of real films by about 2 eV either way. Silica's is 9.9 eV against a measured 8.9 (Afanas'ev and Stesmans, 2000), and MgO's barriers on GaN are 2.3 eV for holes and 0.1 for electrons, against a measured 1.2 and 2.8 (Supardan and colleagues, 2019)."], "quench_ps": 14.1, "partly_crystallised": false, "density_g_cm3": 4.918, "optical_permittivity_zz": 4.994, "gap_ev": {"r2scan": 2.599, "hse06": 3.328, "dielectric_dependent_pbe0": 3.701, "dielectric_dependent_pbe0_with_vibrations": 3.447}, "cations": {"La": {"anions_around": 5.905, "median_bond_angstrom": 2.466}, "Sc": {"anions_around": 5.095, "median_bond_angstrom": 2.121}}, "largest_force_left_ev_angstrom": 0.044, "structure_from_learned_potential": {"lattice_angstrom": [[11.662, 0.0, 0.0], [0.0, 11.662, 0.0], [0.0, 0.0, 11.662]], "sites_fractional": [["O", 0.331, 0.4227, 0.6223], ["Sc", 0.7197, 0.0996, 0.5415], ["N", 0.3531, 0.9963, 0.9364], ["O", 0.265, 0.4205, 0.8675], ["La", 0.4944, 0.9348, 0.4317], ["Sc", 0.495, 0.1632, 0.2385], ["N", 0.0613, 0.252, 0.7497], ["Sc", 0.6587, 0.9128, 0.0428], ["O", 0.8288, 0.4745, 0.7265], ["O", 0.4891, 0.8425, 0.6213], ["La", 0.0469, 0.708, 0.364], ["O", 0.0915, 0.2758, 0.0138], ["Sc", 0.1723, 0.7113, 0.1198], ["O", 0.4465, 0.5317, 0.1035], ["N", 0.7676, 0.6629, 0.5629], ["La", 0.9155, 0.9747, 0.2748], ["La", 0.1424, 0.9175, 0.5598], ["La", 0.2491, 0.1517, 0.3582], ["N", 0.6061, 0.0991, 0.3973], ["La", 0.4547, 0.2317, 0.5684], ["O", 0.1372, 0.5425, 0.0551], ["O", 0.3255, 0.1935, 0.7423], ["Sc", 0.8408, 0.0872, 0.0043], ["La", 0.99, 0.2149, 0.5593], ["N", 0.573, 0.4027, 0.5929], ["O", 0.2345, 0.6404, 0.2799], ["O", 0.8187, 0.9349, 0.0984], ["O", 0.378, 0.2206, 0.1076], ["N", 0.9849, 0.0167, 0.9301], ["Sc", 0.9323, 0.5667, 0.6175], ["Sc", 0.1796, 0.5747, 0.8866], ["N", 0.5557, 0.0572, 0.0934], ["La", 0.4638, 0.4251, 0.7846], ["N", 0.1934, 0.8918, 0.7417], ["N", 0.0373, 0.8076, 0.1819], ["N", 0.7354, 0.0256, 0.8716], ["O", 0.4454, 0.5395, 0.413], ["O", 0.3224, 0.0291, 0.521], ["O", 0.1819, 0.3416, 0.2645], ["Sc", 0.7368, 0.1977, 0.3142], ["La", 0.4807, 0.6793, 0.9678], ["La", 0.9267, 0.5749, 0.1136], ["La", 0.2707, 0.4406, 0.4284], ["N", 0.8852, 0.812, 0.7699], ["O", 0.8668, 0.8324, 0.4039], ["N", 0.561, 0.2772, 0.8955], ["Sc", 0.9004, 0.9875, 0.773], ["O", 0.3177, 0.6774, 0.8578], ["La", 0.6833, 0.3506, 0.0514], ["Sc", 0.9622, 0.8437, 0.0144], ["N", 0.032, 0.7297, 0.5772], ["O", 0.8396, 0.1505, 0.1768], ["O", 0.5784, 0.0917, 0.673], ["O", 0.0437, 0.5692, 0.7733], ["O", 0.7282, 0.3279, 0.4309], ["O", 0.5368, 0.8139, 0.1297], ["O", 0.8079, 0.2468, 0.9311], ["Sc", 0.8291, 0.4585, 0.3581], ["La", 0.2815, 0.3938, 0.0918], ["O", 0.1814, 0.2695, 0.5244], ["O", 0.9967, 0.0207, 0.6237], ["O", 0.577, 0.7549, 0.394], ["La", 0.3737, 0.9941, 0.7225], ["O", 0.5672, 0.594, 0.7933], ["O", 0.7857, 0.2225, 0.6596], ["Sc", 0.4113, 0.94, 0.1123], ["O", 0.8613, 0.3903, 0.2057], ["La", 0.0128, 0.2615, 0.1901], ["Sc", 0.2512, 0.8341, 0.9062], ["O", 0.8035, 0.4883, 0.977], ["Sc", 0.4608, 0.1461, 0.9761], ["O", 0.3844, 0.0135, 0.2702], ["O", 0.9216, 0.4299, 0.5131], ["Sc", 0.684, 0.1816, 0.8067], ["Sc", 0.5652, 0.4011, 0.3852], ["N", 0.8932, 0.611, 0.3085], ["La", 0.5551, 0.629, 0.5713], ["N", 0.1043, 0.7499, 0.9425], ["Sc", 0.2174, 0.3192, 0.702], ["O", 0.7703, 0.9558, 0.612], ["O", 0.0685, 0.1017, 0.3087], ["O", 0.8495, 0.1231, 0.4265], ["O", 0.848, 0.715, 0.0126], ["La", 0.7687, 0.6425, 0.8481], ["La", 0.4424, 0.6615, 0.2591], ["Sc", 0.0515, 0.7543, 0.7635], ["La", 0.6424, 0.8948, 0.7443], ["O", 0.6704, 0.5377, 0.3467], ["La", 0.1483, 0.1262, 0.8934], ["Sc", 0.7452, 0.3817, 0.6009], ["O", 0.611, 0.2958, 0.233], ["O", 0.631, 0.7957, 0.9144], ["Sc", 0.8671, 0.812, 0.58], ["La", 0.9511, 0.3709, 0.8605], ["O", 0.3188, 0.7889, 0.0768], ["Sc", 0.7492, 0.6967, 0.3816], ["N", 0.4108, 0.2893, 0.3801]]}, "structure_after_r2scan": {"lattice_angstrom": [[11.847, 0.217, -0.134], [0.217, 11.794, -0.156], [-0.134, -0.156, 11.386]], "sites_fractional": [["O", 0.3324, 0.4129, 0.6282], ["Sc", 0.7162, 0.1026, 0.5479], ["N", 0.3652, 0.9831, 0.9319], ["O", 0.2556, 0.4191, 0.8662], ["La", 0.498, 0.9384, 0.4266], ["Sc", 0.491, 0.1681, 0.2397], ["N", 0.0605, 0.2495, 0.7491], ["Sc", 0.6615, 0.9183, 0.0464], ["O", 0.8346, 0.4753, 0.7229], ["O", 0.4929, 0.8416, 0.6171], ["La", 0.0461, 0.6975, 0.3606], ["O", 0.0901, 0.2745, 0.0182], ["Sc", 0.1816, 0.7157, 0.1218], ["O", 0.5072, 0.535, 0.0828], ["N", 0.7702, 0.6675, 0.5661], ["La", 0.9177, 0.9719, 0.2841], ["La", 0.1404, 0.9161, 0.5547], ["La", 0.2488, 0.1512, 0.3606], ["N", 0.6012, 0.1063, 0.4009], ["La", 0.4545, 0.2364, 0.5765], ["O", 0.138, 0.5494, 0.0537], ["O", 0.3185, 0.1862, 0.7474], ["Sc", 0.8335, 0.0892, 0.0114], ["La", 0.9916, 0.2101, 0.5496], ["N", 0.5742, 0.4006, 0.5913], ["O", 0.2427, 0.6377, 0.2783], ["O", 0.8217, 0.9337, 0.1021], ["O", 0.3693, 0.2166, 0.1027], ["N", 0.9775, 0.0227, 0.9343], ["Sc", 0.9322, 0.5638, 0.6133], ["Sc", 0.177, 0.5773, 0.883], ["N", 0.5534, 0.06, 0.0941], ["La", 0.4551, 0.4425, 0.7914], ["N", 0.1985, 0.8907, 0.7387], ["N", 0.0454, 0.812, 0.1881], ["N", 0.7268, 0.0298, 0.8779], ["O", 0.4448, 0.5387, 0.4127], ["O", 0.3185, 0.0205, 0.5142], ["O", 0.1715, 0.3397, 0.2631], ["Sc", 0.7308, 0.1939, 0.3149], ["La", 0.4949, 0.6898, 0.9624], ["La", 0.9317, 0.5653, 0.1098], ["La", 0.2733, 0.4408, 0.4265], ["N", 0.8906, 0.8176, 0.772], ["O", 0.8553, 0.8292, 0.3989], ["N", 0.5479, 0.2836, 0.8948], ["Sc", 0.893, 0.9902, 0.7717], ["O", 0.3224, 0.6609, 0.8563], ["La", 0.6625, 0.3776, 0.0559], ["Sc", 0.9664, 0.845, 0.0149], ["N", 0.0314, 0.736, 0.5698], ["O", 0.8426, 0.1438, 0.1878], ["O", 0.577, 0.0925, 0.6738], ["O", 0.0429, 0.5787, 0.7653], ["O", 0.7321, 0.3278, 0.43], ["O", 0.5461, 0.8197, 0.1307], ["O", 0.7953, 0.2487, 0.9421], ["Sc", 0.8238, 0.4569, 0.3556], ["La", 0.2543, 0.3768, 0.0801], ["O", 0.1811, 0.2706, 0.5252], ["O", 0.9978, 0.0212, 0.6312], ["O", 0.5749, 0.7533, 0.3883], ["La", 0.3744, 0.9916, 0.7176], ["O", 0.5738, 0.6016, 0.7842], ["O", 0.7826, 0.2255, 0.6713], ["Sc", 0.417, 0.9396, 0.1104], ["O", 0.8595, 0.3869, 0.2004], ["La", 0.0057, 0.2538, 0.1962], ["Sc", 0.2623, 0.8258, 0.9012], ["O", 0.7984, 0.4933, 0.974], ["Sc", 0.4577, 0.1455, 0.9715], ["O", 0.3869, 0.0198, 0.2689], ["O", 0.9236, 0.4263, 0.5082], ["Sc", 0.6766, 0.1868, 0.8142], ["Sc", 0.5641, 0.399, 0.392], ["N", 0.8889, 0.6055, 0.3081], ["La", 0.5595, 0.6338, 0.5701], ["N", 0.1152, 0.757, 0.9405], ["Sc", 0.2142, 0.3156, 0.7059], ["O", 0.7719, 0.959, 0.6149], ["O", 0.0621, 0.1084, 0.3423], ["O", 0.8406, 0.1173, 0.4328], ["O", 0.8682, 0.7114, 0.0091], ["La", 0.777, 0.6462, 0.8428], ["La", 0.4561, 0.6517, 0.2529], ["Sc", 0.0538, 0.7588, 0.7595], ["La", 0.6444, 0.8987, 0.744], ["O", 0.6654, 0.5363, 0.3512], ["La", 0.1383, 0.1125, 0.8805], ["Sc", 0.7447, 0.379, 0.6029], ["O", 0.6052, 0.2962, 0.2339], ["O", 0.6439, 0.7988, 0.9147], ["Sc", 0.8672, 0.8131, 0.5778], ["La", 0.9336, 0.3553, 0.8605], ["O", 0.3283, 0.786, 0.0818], ["Sc", 0.7474, 0.6956, 0.3797], ["N", 0.4068, 0.2919, 0.3814]]}, "run_times": ["r²SCAN and HSE06 on the channel's crystal in our DFT code (4 atoms): 11 s on 16 vCPUs (Intel Xeon).", "melt, quench and vibrations of the glass with PET-MAD, 6 runs (97 atoms): 1,672 to 2,139 s each on 4 vCPUs (AMD EPYC).", "r²SCAN relaxation of the glass in our DFT code, 6 runs (97 atoms): 268 to 889 s each on 16 vCPUs (AMD EPYC).", "levels of the glass in our DFT code, once with HSE06 and twice with dielectric-dependent PBE0, 6 runs (97 atoms): 283 to 752 s each on 16 vCPUs (AMD EPYC).", "melt and quench of the insulator on the channel with PET-MAD, 10 runs (282 atoms): 1,044 to 1,842 s each on 16 vCPUs (AMD EPYC, Intel Xeon).", "r²SCAN relaxation of the stack in our DFT code, 10 runs (372 atoms): 539 to 1,372 s each on 16 vCPUs (AMD EPYC, Intel Xeon)."]}